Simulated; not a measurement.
{"formula": "AgBePO4", "space_group": "I-4", "property": "Bader charges", "method": {"name": "r²SCAN, with Bader's analysis of the density", "program": "our DFT code", "known_error": "In our tests on over 100 crystals, our DFT code's and VASP's mean charges of an element differed by 0.01 e in the median, and by about 0.3 e at most, in perchlorates, where our DFT code's match a calculation with all the electrons."}, "notes": ["A Bader charge is not an oxidation state: in a salt it's usually smaller, and in an alloy it also counts how the atoms share the space.", "Our own script averages the atoms' charges, and gives any maximum of the density on a bond between two like atoms of a non-metal or metalloid to those atoms.", "The remaining notes are on the crystal's structure and ground state.", "r²SCAN puts Cu's and Ag's filled d levels too high, so such a compound's gap is typically 0.8 to 1.5 eV too narrow, and can close."], "caution": "The crystal's structure or ground state is in some doubt; see the notes after the results.", "structure": {"cell": {"a": 4.817, "c": 7.154}, "sites": [["Ag", "2a", 0, 0, 0], ["Be", "2b", 0, 0, 0.5], ["P", "2c", 0, 0.5, 0.25], ["O", "8g", 0.1077, 0.2593, 0.3715]], "relaxed_in": "r²SCAN", "starting_structure": "a calculated one from the Alexandria database"}, "values": {"mean_charges_e": {"Ag": 0.71, "Be": 1.78, "P": 3.89, "O": -1.6}, "mean_basin_volumes_Å3": {"Ag": 19.1, "Be": 1.4, "P": 2.6, "O": 14.7}}, "ground_state": {"method": "r²SCAN", "program": "our DFT code", "energy_above_hull_meV_per_atom": 32, "magnetic_order": "none"}, "notes_on_the_results": {"notes": ["The remaining notes are on the crystal's structure and ground state.", "The crystal lies 32 meV per atom above another structure of this formula, in space group P2_1/c."]}, "run_times": {"this_property": ["Our DFT code, r²SCAN single point with Bader charges (7 atoms, 432 k-points): 16 s on 4 vCPUs (Intel Xeon)."]}}